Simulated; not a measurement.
{"formula": "Cr3Rh", "space_group": "Pm-3n", "property": "surface energy and work function", "of": {"face": "(1 0 0)", "termination": "half a plane of Cr, with Cr2Rh at 1.19 Å beneath it as cut"}, "method": {"name": "r²SCAN on a slab", "program": "dft", "known_error": "In our r²SCAN tests on four faces of Fe and Ni, work functions were 0.25 to 1.0 eV too low, and Fe's mean surface energy matched measurement; other magnets' are untested."}, "notes": ["The slab was started in the crystal's magnetic order, and no other was tried at the face.", "The surface stress is rough: in our test on one face of a metal, it went from 0.8 to 1.9 N/m with the mesh and the thickness.", "The moments are sizes, for each element's outermost atoms, however deep those lie. Each is within a sphere whose radius is about 0.4 of its atom's shortest bond, so a change in that bond at the face changes the value by that alone.", "The cut leaves half of one plane on each side, and a face that ends in a whole plane can have very different values.", "The cut breaks 39.9 Cr–Cr (2.37 to 2.92 Å) and 26.6 Cr–Rh (2.64 to 2.67 Å) bonds per nm², for the two new faces together.", "The slab is bare and stoichiometric. A learned potential (PET-OMat) chose its cut and starting positions, from which r²SCAN relaxed it. A reconstruction may have been missed, and no other thickness was tried.", "The remaining notes are on the crystal's structure and ground state.", "r²SCAN puts the magnetic metals Cr, Fe and Co too low in energy beside many of their compounds, so one that has been made can seem unstable, most of all where that element is among its competing phases.", "r²SCAN can give a metal moments that are too large, or that the real one lacks, and can choose the wrong order."], "caution": "The crystal's structure or ground state is in some doubt; see the notes after the results.", "structure": {"cell": {"a": 4.747}, "sites": [["Cr", "6c", 0.25, 0, 0.5], ["Rh", "2a", 0, 0, 0]], "relaxed_in": "r²SCAN", "starting_structure": "a calculated one from the Materials Project", "slab": {"atoms": 48, "thickness_A": 14.2, "surface_cell": {"a": 6.68, "b": 6.75, "gamma": 90.0}}}, "values": {"surface_energy_J_per_m2": 2.24, "work_function_eV": 4.23, "tensile_surface_stress_averaged_over_directions_N_per_m": -0.2, "outer_atoms_move_out_from_slab_middle_A": {"Cr": 0.07}, "moment_within_spheres_of_topmost_atoms_μB": {"Cr": 3.42}, "their_moment_within_spheres_in_the_crystal_μB": {"Cr": 2.42}}, "ground_state": {"method": "r²SCAN", "program": "dft", "energy_above_hull_meV_per_atom": 142, "magnetic_order": "antiferromagnetic"}, "notes_on_the_results": {"notes": ["Another cut of this face gives 2.21 J/m², as the mean of its two sides.", "The remaining notes are on the crystal's structure and ground state.", "In its magnetic order, a distortion strains the crystal by up to 1.1%, which is averaged out in the structure that is given."]}, "run_times": {"this_property": ["The learned potential PET-OMat, first guess at the structure, which DFT may not use (8 atoms): 7 s on 4 vCPUs (Intel Xeon).", "The learned potential PET-OMat, screening and relaxations of candidate slabs, 3 runs (at most 96 atoms): from 46 s (1 face) to 2.5 min (8 faces) on 16 vCPUs, summing to 4.6 min.", "r²SCAN relaxation in a fixed cell, 8 runs (spin-polarised, cell with vacuum): from 15 min (32 atoms, 48 k-points, 7 steps) to 4.1 h (64 atoms, 24 k-points, 7 steps) on 16 vCPUs, summing to 8.9 h.", "r²SCAN single point, 13 runs (spin-polarised): from 97 s (8 atoms, 1,944 k-points) to 61 min (16 atoms, 1,080 k-points) on 16 vCPUs, summing to 3.7 h.", "r²SCAN single point, 2 runs (64 atoms, spin-polarised, cell with vacuum): 21 min (60 k-points) and 28 min (45 k-points) on 32 vCPUs (AMD EPYC).", "Together these used 230 vCPU-hours.", "These runs were for 8 cuts of its faces together."]}}